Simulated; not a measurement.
{"formula": "CoIr8", "space_group": "I4/mmm", "property": "magnetic moments under pressure", "method": {"name": "r²SCAN, from cells of slightly less and more volume with the shape and atoms relaxed, at 0 K", "program": "dft", "known_error": "In our tests of r²SCAN on three strongly magnetic metals, the net moment's fall with pressure was within 12% of the measured one in two of them, but three times too small in YFe₂, and in 29 crystals whose d ln m/d ln V was 1 or more, another meta-GGA found no magnetic order in half, and typically differed by a factor of two in the rest."}, "notes": ["The values leave out spin–orbit coupling.", "The remaining notes are on the crystal's structure and ground state.", "r²SCAN puts the magnetic metals Cr, Fe and Co too low in energy beside many of their compounds, so one that has been made can seem unstable, most of all where that element is among its competing phases.", "r²SCAN can give a metal moments that are too large, or that the real one lacks, and can choose the wrong order."], "values": {"log_moment_slope_with_log_volume": 1.74, "hydrostatic_bulk_modulus_GPa": 347}, "structure": {"cell": {"a": 8.096, "c": 3.819}, "sites": [["Co", "2a", 0, 0, 0], ["Ir", "8h", 0.3339, 0.3339, 0], ["Ir", "8i", 0.3319, 0, 0]], "relaxed_in": "r²SCAN", "starting_structure": "a calculated one from the Alexandria database"}, "ground_state": {"method": "r²SCAN", "program": "dft", "energy_above_hull_meV_per_atom": 25, "magnetic_order": "antiferromagnetic"}, "notes_on_the_results": {"notes": ["With 2% less and more volume (steps of 0.02 in ln V), and the shape and atoms relaxed, in the same magnetic order, the pressure changes by +7.29 and −6.60 GPa, which is a bulk modulus of 347 GPa. Each 1% of volume changes a by 0.34% and c by 0.33%.", "The integral of the spin density's size, which is 0.30 μB per atom, changes by −3.69% when squeezed and by +3.29% when stretched, so d ln m/d ln V is 1.74."]}, "run_times": {"this_property": ["r²SCAN relaxation in a fixed cell, 5 runs (18 atoms, 350 k-points, spin-polarised): from 18 s (1 step) to 36 s (3 steps) on 16 vCPUs (AMD EPYC), summing to 2.3 min."]}}